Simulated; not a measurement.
{"conductor": "Ir (fcc)", "boundary": "Σ33 (441)[1-10] symmetric tilt boundary", "disorientation_deg": 20.1, "series": ["The resistance of grain boundaries in Ir (fcc): symmetric tilt about [1-10]", "The resistance of the Σ33 (441)[1-10] symmetric tilt boundary in cubic conductors"], "method": "Landauer transmission at zero bias between two semi-infinite perfect crystals, from plane-wave PAW DFT in our DFT code, in r²SCAN, PBEsol, LAK (the meta-GGA of Lebeda, Aschebrock and Kümmel) and PBEsol+SOC (with spin–orbit coupling), all on one structure. The junction's potential comes from a slab of 150 atoms, with about 15 Å or more of each crystal, k-points that span 38 Å or more, a Gaussian smearing of 0.1 eV and no search for lower electronic states. In r²SCAN, PBEsol and LAK the program then solved that slab again with Fermi–Dirac occupations at 300 K, on k-points that it chose for an error of 1% in the resistance (116 inequivalent ones in r²SCAN, where the table of runs counts the first run's). Each crystal's potential comes from a bulk run of its own. The plane waves fade out smoothly around 570 eV in r²SCAN, 330 eV in PBEsol, 570 eV in LAK and 330 eV in PBEsol+SOC. The conductance per area, G, is averaged over the electrons' energies at 300 K, with the atoms at rest, and is summed over 209 inequivalent k-points in r²SCAN, which the program refined. With G₁ and G₂ the perfect crystals' ballistic conductances, the specific resistance is 1/G − (1/G₁ + 1/G₂)/2, a formula that takes the arriving electrons' directions to be randomised. 1 fΩ m² is 10⁻¹⁵ Ω m². In PBEsol+SOC we left out the program's second self-consistent run, at 300 K and on refined k-points.", "structure_found_by": "The clean boundary is flat, ordered and at 0 K. 9,212 trials on interatomic potentials, ranked by the learned potential PET-MAD, proposed its forms. r²SCAN relaxed the best in a periodic bicrystal, whose boundaries are about 14 Å apart, and this is the lowest that ended soundly, or the simplest that ties with it. It was then set between two perfect crystals at r²SCAN's lattice, which were held at the offset of that bicrystal's grains, and r²SCAN relaxed the 20 Å between them again, in a slab with about 7 Å or more of each.", "tests": "On 15 ordered grain boundaries in 11 conductors, 25 Å of each crystal in the slab changed the resistance by at most 0.5%. Relaxing a region about 10 Å thicker around each of those boundaries changed its resistance by at most 2%. As a second code, SIESTA with TBtrans repeated 200 of our smaller ordered boundaries in PBEsol, on the same structures and by the same formula. Of those, 95 had a guest, and 183 were drawn at random. It gave no result on 2 more. Our DFT code's whole resistance differed from SIESTA's by a median 1.3%, and by at most 20%.", "lab_check": "This method missed its lab check. As a share of what measured polycrystals show for each boundary crossed, which is itself uncertain by up to twofold, the median resistance of clean coincidence boundaries was about 90% in Al, 20% in Cu and 20% in Ni. Against less certain measurements it was about 50% in Au and 80% in Mo. Aluminium's coherent twin resisted 9 times as much as in its one measurement, in each of two programs. Earlier studies by this method missed too, as real boundaries in bulk metals resisted more than the calculated ones.", "doubts": ["Some of these results are doubtful; see the notes after them."], "results": {"r²SCAN": {"specific_resistance_fOhm_m2": 0.647, "conductance_per_fOhm_m2": 0.8716, "perfect_crystal's_ballistic_conductance_per_fOhm_m2": 2.0, "percent_of_channels_reflected": 56.4, "program's_estimate_of_the_k_sum's_error_in_the_conductance_percent": 0.8}, "PBEsol": {"specific_resistance_fOhm_m2": 0.634, "conductance_per_fOhm_m2": 0.8852, "perfect_crystal's_ballistic_conductance_per_fOhm_m2": 2.02, "percent_of_channels_reflected": 56.1, "program's_estimate_of_the_k_sum's_error_in_the_conductance_percent": 0.8}, "LAK": {"specific_resistance_fOhm_m2": 0.676, "conductance_per_fOhm_m2": 0.8442, "perfect_crystal's_ballistic_conductance_per_fOhm_m2": 1.97, "percent_of_channels_reflected": 57.1, "program's_estimate_of_the_k_sum's_error_in_the_conductance_percent": 0.8}, "PBEsol+SOC": {"specific_resistance_fOhm_m2": 0.689, "conductance_per_fOhm_m2": 0.8243, "perfect_crystal's_ballistic_conductance_per_fOhm_m2": 1.91, "percent_of_channels_reflected": 56.8, "program's_estimate_of_the_k_sum's_error_in_the_conductance_percent": 0.8}}, "range_across_methods_as_percent_of_their_mean": 8.4, "resistivity_that_one_such_boundary_across_a_line_every_10_nm_would_add_uOhm_cm": {"r²SCAN": 6.47, "PBEsol": 6.34, "LAK": 6.76, "PBEsol+SOC": 6.89}, "copper_calculated_likewise": {"boundary": "Σ33 (441)[1-10] symmetric tilt boundary", "specific_resistance_fOhm_m2": {"r²SCAN": 0.216, "PBEsol": 0.214, "LAK": 0.224}, "this_boundary's_over_that": {"r²SCAN": 3.0, "PBEsol": 3.0, "LAK": 3.0}}, "the_boundary": {"about": "In r²SCAN, for the clean boundary in the periodic bicrystal. A bond joins atoms within 3.28 Å. An atom is disturbed if its neighbours lie, as a root mean square, over a tenth of the shortest bond from their places in either grain.", "lattice_constants_A": [3.845, 3.845, 3.845], "energy_J_m2": 1.689, "excess_volume_A3_per_A2": 0.33, "repeat's_area_A2": 42.5, "the_boundary's_plane_is": "a mirror", "disturbed_atoms_per_nm2": 56.5, "net_bonds_missing_per_nm2": 21.2, "shortest_distances_A": {"bicrystal": {"Ir–Ir": 2.48}, "bulk": {"Ir–Ir": 2.72}}}, "its_electrons": {"method": "r²SCAN", "percent_reflected_at_0.15_eV_below_the_Fermi_level_at_it_and_0.15_eV_above": [56, 56, 55], "least_and_most_Bader_charge_e": {"between_the_crystals": {"Ir": [-0.05, 0.05]}, "in_the_lower_crystal": {"Ir": 0.0}}}, "structure": {"repeat_in_the_plane_A": [[2.7188, 0.0, 0.0], [0.0, 15.6184, 0.0]], "lower_crystal": {"fills_the_heights_below_A": 3.845, "vectors_A": [[-2.7188, 0.0, 0.0], [0.0, -15.6184, 0.0], [1.3594, 5.9161, 0.3347]], "atoms_A": [["Ir", 1.359, 0.0, 7.024]]}, "atoms_between_A": [["Ir", 0.0, 9.233, 4.012], ["Ir", 1.359, 15.14, 4.339], ["Ir", 0.0, 5.457, 4.672], ["Ir", 1.359, 11.352, 5.026], ["Ir", 0.0, 1.658, 5.333], ["Ir", 1.359, 7.586, 5.694], ["Ir", 0.0, 13.479, 6.02], ["Ir", 1.359, 3.79, 6.334], ["Ir", 0.0, 9.7, 6.694], ["Ir", 1.359, -0.01, 7.007], ["Ir", 0.0, 5.926, 7.34], ["Ir", 1.359, 11.818, 7.721], ["Ir", 0.0, 2.145, 7.981], ["Ir", 1.359, 8.049, 8.389], ["Ir", 0.0, 13.945, 8.721], ["Ir", 1.359, 4.299, 8.988], ["Ir", 0.0, 10.151, 9.406], ["Ir", 1.359, 0.453, 9.618], ["Ir", 0.0, 6.386, 10.047], ["Ir", 1.359, 12.29, 10.372], ["Ir", 0.0, 2.61, 10.581], ["Ir", 1.359, 8.485, 11.075], ["Ir", 1.359, 4.757, 11.729], ["Ir", 0.0, 0.218, 11.871], ["Ir", 0.0, 10.579, 12.1], ["Ir", 0.0, 13.342, 12.371], ["Ir", 0.0, 6.883, 12.754], ["Ir", 1.359, 2.289, 12.812], ["Ir", 1.359, 8.931, 14.049], ["Ir", 0.0, 4.349, 14.049], ["Ir", 1.359, 11.772, 14.049], ["Ir", 1.359, 15.121, 14.049], ["Ir", 1.359, 2.289, 15.285], ["Ir", 0.0, 6.883, 15.343], ["Ir", 0.0, 13.342, 15.726], ["Ir", 0.0, 10.579, 15.997], ["Ir", 0.0, 0.218, 16.226], ["Ir", 1.359, 4.757, 16.368], ["Ir", 1.359, 8.485, 17.022], ["Ir", 0.0, 2.61, 17.517], ["Ir", 1.359, 12.29, 17.725], ["Ir", 0.0, 6.386, 18.05], ["Ir", 1.359, 0.453, 18.48], ["Ir", 0.0, 10.151, 18.691], ["Ir", 1.359, 4.299, 19.109], ["Ir", 0.0, 13.945, 19.376], ["Ir", 1.359, 8.049, 19.708], ["Ir", 0.0, 2.145, 20.116], ["Ir", 1.359, 11.818, 20.376], ["Ir", 0.0, 5.926, 20.757], ["Ir", 1.359, -0.01, 21.09], ["Ir", 0.0, 9.7, 21.403], ["Ir", 1.359, 3.79, 21.763], ["Ir", 0.0, 13.479, 22.077], ["Ir", 1.359, 7.586, 22.403], ["Ir", 0.0, 1.658, 22.764], ["Ir", 1.359, 11.352, 23.071], ["Ir", 0.0, 5.457, 23.425], ["Ir", 1.359, 15.14, 23.758], ["Ir", 0.0, 9.233, 24.085]], "upper_crystal": {"fills_the_heights_above_A": 24.252, "vectors_A": [[2.7188, 0.0, 0.0], [0.0, 15.6184, 0.0], [-1.3594, -5.9161, 0.3347]], "atoms_A": [["Ir", 1.359, 0.0, 21.073]]}}, "notes_on_the_results": {"doubts": ["Its disturbed atoms lie in separate layers, or spread over more than 9 Å, so it may include a fault beside the named boundary, and its values are those of the whole."]}, "run_times": ["r²SCAN relaxation between two leads, in our DFT code (102 atoms): 16 s on one H200.", "r²SCAN transmission in our DFT code (150 atoms): 445 s on one H200.", "PBEsol transmission in our DFT code (150 atoms): 222 s on one H200.", "LAK transmission in our DFT code (150 atoms): 398 s on one H200.", "transmission in our DFT code, with no result as it passed its time limit: 7,204 s on one H200.", "PBEsol+SOC transmission in our DFT code, in which at least one calculation stopped for want of memory (150 atoms): 965 s on 32 vCPUs (AMD EPYC).", "PBEsol+SOC transmission in our DFT code (150 atoms): 300 s on one H200."]}